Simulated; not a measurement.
{"formula": "Sr2CuO2Br", "space_group": "R-3m", "property": "electric field gradients and quadrupole couplings", "method": {"name": "r²SCAN", "program": "dft", "known_error": "In our tests on 74 crystals, 83 quadrupole couplings of various elements lay typically 10% from the measured ones, and within 25% four times in five, though small ones can be far off."}, "notes": ["The gradients are for atoms at rest. Vzz is the tensor's principal value of largest size. A coupling is the size of eQVzz/h, for the isotope's tabulated quadrupole moment Q (Stone, IAEA, INDC(NDS)-0833, 2021).", "The remaining notes are on the crystal's structure and ground state.", "r²SCAN puts Cu's and Ag's filled d levels too high, so such a compound's gap is typically 0.8 to 1.5 eV too narrow, and can close."], "values": {"sites": {"Sr": {"Vzz_1e21_V_per_m2": 10.3, "asymmetry": 0.0, "isotope": "87Sr", "quadrupole_coupling_size_MHz": 75.7, "highest_NQR_line_MHz": 12.6}, "Cu": {"Vzz_1e21_V_per_m2": -10.1, "asymmetry": 0.0, "Vzz_axis": "along c (towards a neighbouring O)", "isotope": "63Cu", "quadrupole_coupling_size_MHz": 53.7, "highest_NQR_line_MHz": 26.9}, "O": {"Vzz_1e21_V_per_m2": 5.55, "asymmetry": 0.0, "isotope": "17O", "quadrupole_coupling_size_MHz": 3.43, "highest_NQR_line_MHz": 1.03}, "Br": {"Vzz_1e21_V_per_m2": 4.67, "asymmetry": 0.0, "isotope": "79Br", "quadrupole_coupling_size_MHz": 34.8, "highest_NQR_line_MHz": 17.4}}}, "structure": {"cell": {"a": 4.043, "c": 28.322}, "sites": [["Sr", "6c", 0, 0, 0.2475], ["Cu", "3a", 0, 0, 0], ["O", "6c", 0, 0, 0.0633], ["Br", "3b", 0, 0, 0.5]], "relaxed_in": "r²SCAN", "starting_structure": "a measured one from the Crystallography Open Database"}, "ground_state": {"method": "r²SCAN", "program": "dft", "energy_above_hull_meV_per_atom": 0, "magnetic_order": "none"}, "notes_on_the_results": {"notes": ["By Löwdin's projections, Cu's d orbitals hold 9.58 electrons, and dxy + dx²−y² − (dxz + dyz)/2 − dz² is +0.35, with z along the axis of Vzz. These counts move charge from anions to cations, so they compare only between sites with like neighbours, and to about 0.03 electron. A positive imbalance makes Vzz more positive, but uneven p orbitals, which aren't counted, often outweigh it."]}, "run_times": {"this_property": ["r²SCAN single point with electric field gradients (6 atoms, 392 k-points): 8 s on 4 vCPUs (AMD EPYC).", "r²SCAN single point (6 atoms, 392 k-points): 10 s on 4 vCPUs (AMD EPYC).", "Together these used 72 vCPU-seconds."]}}